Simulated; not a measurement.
{"series": "The ions of WCpₙH, in the gas", "what_changes": "the number of Cp ligands, n", "about": "These values are gathered from the members' own records, and the series may have further members that aren't given here. A pair of members is compared in the methods that have both. The methods disagree on it if two put it in opposite orders, each by more than any stated margin, and it's otherwise too close to tell if one is within that margin. Signs are counted likewise. A percentage is null where the mean size is within the margin. Agreement between methods doesn't show that they're right.", "quantities": [{"quantity": "the vertical ionisation energy, in eV", "methods_and_checks": ["Single points in PySCF, in a triple-zeta basis with diffuse functions (quadruple zeta for CCSD(T)), on ωB97X-D3(BJ) structures, with a shared spin–orbit shift and, unless the value is vertical, zero-point energy. A member may never have been made. The check that follows covers only the members that are marked as within it. On 24 measured vertical ionisation energies of transition metals' compounds (d⁰ and d¹⁰ halides and oxides, metallocenes and two carbonyls), ωB97M-V is off by a mean of 0.22 eV (2.3%), which passes the limit of 5% that was set beforehand, as do its trends."], "members": [{"member": "WH", "note": "The spin–orbit shift, which is only rough for a transition metal's ions, is 0.22 eV for this value.", "ωB97M-V": 7.93, "PBE0-D3(BJ)": 8.13, "r²SCAN-D4": 8.22, "B2GP-PLYP-D3(BJ)": 7.91, "CCSD(T)": 7.98}, {"member": "WCpH", "ωB97M-V": 6.47, "PBE0-D3(BJ)": 6.42, "r²SCAN-D4": 6.43, "B2GP-PLYP-D3(BJ)": 6.53, "CCSD(T)": 6.55}, {"member": "WCp2H", "ωB97M-V": 5.99, "PBE0-D3(BJ)": 6.01, "r²SCAN-D4": 6.06, "B2GP-PLYP-D3(BJ)": 6.12}], "agreement": {"margin": 0.05, "all methods": {"on_each_member's_sign": {"agree": 3, "disagree": 0}, "on_each_pair's_order": {"agree": 3, "disagree": 0}}, "PBE0-D3(BJ) against ωB97M-V": {"on_each_member's_sign": {"agree": 3, "disagree": 0}, "on_each_pair's_order": {"agree": 3, "disagree": 0}, "mean_difference": 0.0567, "mean_absolute_difference_as_percent_of_the_mean_size": 1.3, "mean_absolute_difference_in_changes_between_members_as_percent_of_their_mean_size": 12.9}, "r²SCAN-D4 against ωB97M-V": {"on_each_member's_sign": {"agree": 3, "disagree": 0}, "on_each_pair's_order": {"agree": 3, "disagree": 0}, "mean_difference": 0.107, "mean_absolute_difference_as_percent_of_the_mean_size": 2.0, "mean_absolute_difference_in_changes_between_members_as_percent_of_their_mean_size": 17.0}, "B2GP-PLYP-D3(BJ) against ωB97M-V": {"on_each_member's_sign": {"agree": 3, "disagree": 0}, "on_each_pair's_order": {"agree": 3, "disagree": 0}, "mean_difference": 0.0567, "mean_absolute_difference_as_percent_of_the_mean_size": 1.0, "mean_absolute_difference_in_changes_between_members_as_percent_of_their_mean_size": 7.7}, "CCSD(T) against ωB97M-V": {"on_each_member's_sign": {"agree": 2, "disagree": 0}, "on_each_pair's_order": {"agree": 1, "disagree": 0}, "mean_difference": 0.065, "mean_absolute_difference_as_percent_of_the_mean_size": 0.9, "mean_absolute_difference_in_changes_between_members_as_percent_of_their_mean_size": 2.1}}}, {"quantity": "the adiabatic ionisation energy, in eV", "methods_and_checks": ["Single points in PySCF, in a triple-zeta basis with diffuse functions (quadruple zeta for CCSD(T)), on ωB97X-D3(BJ) structures, with a shared spin–orbit shift and, unless the value is vertical, zero-point energy. A member may never have been made. Each ion has the lowest form that any start reached. Other isomers weren't searched for, and may lie lower. The check that follows covers only the members that are marked as within it. On 23 measured adiabatic ionisation energies of transition metals' compounds (small oxides, carbonyls, Cp compounds and three monofluorides), ωB97M-V is off by a mean of 0.22 eV (2.9%), which passes the limit of 5% that was set beforehand, as do its trends."], "members": [{"member": "WH", "note": "The spin–orbit shift, which is only rough for a transition metal's ions, is 0.23 eV for this value.", "ωB97M-V": 7.92, "PBE0-D3(BJ)": 8.12, "r²SCAN-D4": 8.21, "B2GP-PLYP-D3(BJ)": 7.9, "CCSD(T)": 7.98}, {"member": "WCpH", "ωB97M-V": 6.31, "PBE0-D3(BJ)": 6.26, "r²SCAN-D4": 6.27, "B2GP-PLYP-D3(BJ)": 6.35, "CCSD(T)": 6.36}, {"member": "WCp2H", "ωB97M-V": 5.86, "PBE0-D3(BJ)": 5.89, "r²SCAN-D4": 5.94, "B2GP-PLYP-D3(BJ)": 5.98}], "agreement": {"margin": 0.05, "all methods": {"on_each_member's_sign": {"agree": 3, "disagree": 0}, "on_each_pair's_order": {"agree": 3, "disagree": 0}}, "PBE0-D3(BJ) against ωB97M-V": {"on_each_member's_sign": {"agree": 3, "disagree": 0}, "on_each_pair's_order": {"agree": 3, "disagree": 0}, "mean_difference": 0.06, "mean_absolute_difference_as_percent_of_the_mean_size": 1.4, "mean_absolute_difference_in_changes_between_members_as_percent_of_their_mean_size": 12.1}, "r²SCAN-D4 against ωB97M-V": {"on_each_member's_sign": {"agree": 3, "disagree": 0}, "on_each_pair's_order": {"agree": 3, "disagree": 0}, "mean_difference": 0.11, "mean_absolute_difference_as_percent_of_the_mean_size": 2.0, "mean_absolute_difference_in_changes_between_members_as_percent_of_their_mean_size": 16.0}, "B2GP-PLYP-D3(BJ) against ωB97M-V": {"on_each_member's_sign": {"agree": 3, "disagree": 0}, "on_each_pair's_order": {"agree": 3, "disagree": 0}, "mean_difference": 0.0467, "mean_absolute_difference_as_percent_of_the_mean_size": 0.9, "mean_absolute_difference_in_changes_between_members_as_percent_of_their_mean_size": 6.8}, "CCSD(T) against ωB97M-V": {"on_each_member's_sign": {"agree": 2, "disagree": 0}, "on_each_pair's_order": {"agree": 1, "disagree": 0}, "mean_difference": 0.055, "mean_absolute_difference_as_percent_of_the_mean_size": 0.8, "mean_absolute_difference_in_changes_between_members_as_percent_of_their_mean_size": 0.6}}}, {"quantity": "the adiabatic electron affinity, in eV", "methods_and_checks": ["Single points in PySCF, in a triple-zeta basis with diffuse functions (quadruple zeta for CCSD(T)), on ωB97X-D3(BJ) structures, with a shared spin–orbit shift and, unless the value is vertical, zero-point energy. A member may never have been made. Each ion has the lowest form that any start reached. Other isomers weren't searched for, and may lie lower. The check that follows covers only the members that are marked as within it. On 36 measured adiabatic electron affinities of transition metals' compounds (mostly oxides and carbonyls, with only two halides), ωB97M-V is off by a mean of 0.20 eV (9.8%), which passes the limit of 12% that was set beforehand, as do its trends."], "members": [{"member": "WH", "note": "The spin–orbit shift, which is only rough for a transition metal's ions, is 0.19 eV for this value. In the reference determinant of B2GP-PLYP-D3(BJ), WH⁻ is a mixture of spins (⟨S²⟩ is 6.48, against 6.00 for a pure quintet), which makes B2GP-PLYP-D3(BJ) less sure.", "ωB97M-V": 0.99, "PBE0-D3(BJ)": 0.74, "r²SCAN-D4": 0.75, "B2GP-PLYP-D3(BJ)": 0.84, "CCSD(T)": 1.02}, {"member": "WCpH", "ωB97M-V": 0.77, "PBE0-D3(BJ)": 0.68, "r²SCAN-D4": 0.74, "B2GP-PLYP-D3(BJ)": 0.91, "CCSD(T)": 0.97}, {"member": "WCp2H", "ωB97M-V": 0.5, "PBE0-D3(BJ)": 0.54, "r²SCAN-D4": 0.58, "B2GP-PLYP-D3(BJ)": 0.76}], "agreement": {"margin": 0.05, "all methods": {"on_each_member's_sign": {"agree": 3, "disagree": 0}, "on_each_pair's_order": {"agree": 2, "disagree": 1}}, "PBE0-D3(BJ) against ωB97M-V": {"on_each_member's_sign": {"agree": 3, "disagree": 0}, "on_each_pair's_order": {"agree": 3, "disagree": 0}, "mean_difference": -0.1, "mean_absolute_difference_as_percent_of_the_mean_size": 16.8, "mean_absolute_difference_in_changes_between_members_as_percent_of_their_mean_size": 59.2}, "r²SCAN-D4 against ωB97M-V": {"on_each_member's_sign": {"agree": 3, "disagree": 0}, "on_each_pair's_order": {"agree": 2, "disagree": 0, "too_close_to_tell": 1}, "mean_difference": -0.0633, "mean_absolute_difference_as_percent_of_the_mean_size": 15.5, "mean_absolute_difference_in_changes_between_members_as_percent_of_their_mean_size": 65.3}, "B2GP-PLYP-D3(BJ) against ωB97M-V": {"on_each_member's_sign": {"agree": 3, "disagree": 0}, "on_each_pair's_order": {"agree": 2, "disagree": 1}, "mean_difference": 0.0833, "mean_absolute_difference_as_percent_of_the_mean_size": 24.3, "mean_absolute_difference_in_changes_between_members_as_percent_of_their_mean_size": 83.7}, "CCSD(T) against ωB97M-V": {"on_each_member's_sign": {"agree": 2, "disagree": 0}, "on_each_pair's_order": {"agree": 0, "disagree": 0, "too_close_to_tell": 1}, "mean_difference": 0.115, "mean_absolute_difference_as_percent_of_the_mean_size": 13.1, "mean_absolute_difference_in_changes_between_members_as_percent_of_their_mean_size": 77.3}}}, {"quantity": "the peak of the total cross section for ionisation by electrons, in Å²", "methods_and_checks": ["The binary-encounter-Bethe (BEB) model, on PySCF's Hartree–Fock orbitals with its threshold moved to DFT's ionisation energy, or on G₀W₀'s levels from ωB97X-D3(BJ). Both have core potentials beyond Ne. On 1 measured peak cross section of a transition metal's compound, BEB on Hartree–Fock's levels is off by 0.30 Å² (2.0%), but that is too few to judge."], "members": [{"member": "WH", "BEB on Hartree–Fock's levels": 7.62, "BEB on G₀W₀'s levels": 8.11}, {"member": "WCpH", "BEB on Hartree–Fock's levels": 17.2, "BEB on G₀W₀'s levels": 20.0}, {"member": "WCp2H", "BEB on Hartree–Fock's levels": 28.1, "BEB on G₀W₀'s levels": 32.8}], "agreement": {"BEB on G₀W₀'s levels against BEB on Hartree–Fock's levels": {"on_each_member's_sign": {"agree": 3, "disagree": 0}, "on_each_pair's_order": {"agree": 3, "disagree": 0}, "mean_difference": 2.66, "mean_absolute_difference_as_percent_of_the_mean_size": 15.1, "mean_absolute_difference_in_changes_between_members_as_percent_of_their_mean_size": 20.6}}}, {"quantity": "the mean static electronic polarisability, in Å³", "methods_and_checks": ["ωB97M-V without its VV10 term, in PySCF, with all electrons in x2c-TZVPPall and diffuse functions. The polarisability is the electronic part alone, from the dipole in small static fields. The check that follows covers only the members that are marked as within it. On 16 measured polarisabilities (of hydrides, halides, three metallocenes and OsO4), ωB97M-V is off by a mean of 0.31 Å³ (3.6%), which passes the limit of 6% that was set beforehand, as do its trends."], "members": [{"member": "WH", "ωB97M-V": 9.4}, {"member": "WCpH", "ωB97M-V": 14.5}, {"member": "WCp2H", "ωB97M-V": 21.0}]}]}